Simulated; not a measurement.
{"material": "amorphous Al₅₆Sr₂₇Si₁₇ oxide", "family": "amorphous high-κ oxides", "design": {"base": "Al", "second": "Si", "second_percent": 17, "third": "Sr", "third_percent": 27, "fourth": null, "fourth_percent": 0, "nitrogen": 0}, "nominal_atomic_percent": {"Al": 22.86, "O": 59.18, "Si": 6.94, "Sr": 11.02}, "method": "The learned potential PET-MAD-S 1.6 cooled 6 melts of about 100 atoms (starting temperature 3300 to 4100 K) at 73 to 90 K/ps, with its pressure corrected to DFT's, to 45% of their starting temperature, and then to 300 K in a few ps. r²SCAN+rVV10 then relaxed each glass's atoms and volume at 0 K. Springs kept the hot anions from pairing. So fast a quench leaves more disorder than a real glass has, and the composition may really crystallise or unmix. VASP then calculated the cells in r²SCAN+rVV10 at one k-point, without spin. A cell counts as relaxed if no force is over 0.15 eV/Å. A learned potential proposes how the ions follow a strain or a field, and directions in which it slides are pinned. That can leave one cell's modulus a fifth too high. The moduli are Voigt's averages, an upper bound. Neighbours are counted within 1.32 times the cation's usual distance to its three nearest anions, and their means are over the cations. The mean bond length averages each kind of bond's median. The formation energy is from the elements' crystals and molecules, whose runs had their own cutoff and k-meshes, with no correction. The electrons' responses are plain r²SCAN's. The spectrum is of independent electrons on a finer mesh, with the empty bands raised by HSE06's shift. Tauc's line is fitted where α is 30,000 to 200,000 per cm, and no gap is given where it ends well below the cells' lowest transitions. The index is at 633 nm, from ε∞ in a finite field, with that spectrum's dispersion.", "check_against_measurements": {"summary": "Against measurements on dense films and bulk glasses of oxides and oxynitrides, this method's mean error, and its root-mean-square error in a change, were: density 1% low and 5% (45 cases); Young's modulus 18% low and 21% (29 cases); index 1% high and 3% (34 cases); dielectric constant κ 3% low and 37% (76 cases); Tauc gap 13% low and 23% (31 cases, and 1 with no value). Over amorphous materials of all sorts, they were 1% high and 2% for 50 bond lengths, and 1% high and 13% for 53 coordination numbers. No formation energy or thermal conductivity was compared.", "properties": {"density": {"bar": "met", "least_change_taken_as_resolved": "12%"}, "Young's modulus": {"bar": "missed, with an error in a change of 21% (23% among films), against a bar of 11% and 64% for predicting no change", "least_change_taken_as_resolved": "26%"}, "refractive index": {"bar": "missed, with an error in a change of 4.1% among films, against a bar of 3.5% and 19% for predicting no change", "least_change_taken_as_resolved": "7%"}, "dielectric constant κ": {"bar": "missed, with an error in a change of 37% (45% among films), against a bar of 15% and 90% for predicting no change", "least_change_taken_as_resolved": "57%"}, "Tauc gap": {"bar": "missed, with an error in a change of 23%, against a bar of 9% and 39% for predicting no change", "least_change_taken_as_resolved": "26%"}, "mean bond length": {"bar": "missed, with an error in a change of 2.7% among films, against a bar of 2% and 22% for predicting no change", "least_change_taken_as_resolved": "4%"}, "mean coordination number": {"bar": "missed, with an error in a change of 13% (15% among films), against a bar of 10% and 69% for predicting no change", "least_change_taken_as_resolved": "17%"}}}, "density_g_per_cm3": {"mean": 3.343, "standard_error": 0.024, "cells": 5}, "youngs_modulus_gpa": {"mean": 84.78, "standard_error": 4.319, "cells": 5}, "refractive_index": {"mean": 1.643, "standard_error": 0.004, "cells": 4}, "static_dielectric_constant": {"mean": 8.865, "standard_error": 0.383, "cells": 4}, "tauc_gap_ev": {"mean": 5.759, "standard_error": 0.03, "cells": 4}, "mean_coordination": {"mean": 4.937, "standard_error": 0.016, "cells": 5}, "mean_bond_length_angstrom": {"mean": 2.083, "standard_error": 0.003, "cells": 5}, "formation_energy_ev_per_atom": {"mean": -3.243, "standard_error": 0.005, "cells": 5}, "reuss_lower_bound_on_youngs_modulus_gpa": 74.764, "neighbours": {"Al": {"O": {"number": 4.172, "median_distance_angstrom": 1.769}}, "O": {"Al": {"number": 1.619, "median_distance_angstrom": 1.769}, "Si": {"number": 0.468, "median_distance_angstrom": 1.629}, "Sr": {"number": 1.314, "median_distance_angstrom": 2.632}}, "Si": {"O": {"number": 4.0, "median_distance_angstrom": 1.629}}, "Sr": {"O": {"number": 7.145, "median_distance_angstrom": 2.632}}}, "spectrum": {"note": "Near and below the gap it includes the defect states that so fast a quench leaves.", "photon_energy_ev": [4.8, 5.3, 5.8, 6.3, 6.8, 7.3, 7.8, 8.3, 8.8], "epsilon_2": [0.0, 0.008, 0.034, 0.103, 0.232, 0.449, 0.723, 1.108, 1.483]}, "notes_on_the_results": {"remarks": ["Cell 5 gave no relaxation. The relaxation stalled.", "HSE06's highest filled and lowest empty levels at Γ, which may be a defect's, lie 5.06, 5.16, 5.37, 5.17 eV apart in the cells. It puts the six levels on each side of the gap 1.11 eV further apart, on average, than r²SCAN does.", "Tauc's line is fitted to the cells' mean r²SCAN spectrum of independent electrons, raised by that much, where α is 30,000 to 200,000 cm⁻¹. α first reaches 10,000 cm⁻¹ at 6.05 eV and 100,000 cm⁻¹ at 7.45 eV.", "The cells' own indices are 1.643, 1.638, 1.655, 1.637, and those cells' mean density is 3.355 g/cm³."]}, "run_times": ["melt and quench on the learned potential PET-MAD-S 1.6 (with VASP's single points, to correct its pressure), 6 runs (98 to 103 atoms): 4,747 to 7,604 s each on 4 vCPUs (AMD EPYC).", "r²SCAN+rVV10 relaxation in VASP, 6 runs (98 to 103 atoms): 386 to 1,007 s each on 16 vCPUs (AMD EPYC).", "r²SCAN response to a field in VASP, 4 runs (98 to 103 atoms): 1,317 to 1,961 s each on 16 vCPUs (AMD EPYC).", "r²SCAN+rVV10 force constants in VASP, 4 runs (98 to 103 atoms): 681 to 857 s each on 16 vCPUs (AMD EPYC).", "r²SCAN+rVV10 elastic constants in VASP, 5 runs (98 to 103 atoms): 716 to 1,153 s each on 16 vCPUs (AMD EPYC, Intel Xeon).", "HSE06 levels in VASP, 4 runs (98 to 103 atoms): 138 to 1,740 s each on 16 vCPUs (AMD EPYC).", "r²SCAN optical spectrum in VASP, 4 runs (98 to 103 atoms): 747 to 924 s each on 16 vCPUs (AMD EPYC)."]}